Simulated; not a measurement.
{"property": "hyperfine couplings of a paramagnetic defect, as ESR and ENDOR would see them", "host": "SiGe, ordered as zinc blende (the real alloy is random)", "formula": "SiGe", "defect": "an interstitial Cr", "symbol": "Cr_i", "charge": 1, "spin_S": "5/2", "method": "Every coupling is calculated by DFT, and not measured, in the plane-wave PAW program VASP 6.6.1 (a patched build), with the tensors as in Szász, Hornos, Marsman and Gali (Phys. Rev. B 88, 075202). Each is under its method's name: the screened hybrid HSE06; DD-PBE0, an unscreened hybrid with a share of 1/ε∞ = 0.081 of exact exchange (with ε∞ from HSE06 in our DFT code); the meta-GGA r²SCAN; or the GGA PBEsol. With less exact exchange a trapped carrier tends to spread further. The cell has 216 sites, on r²SCAN's lattice from our DFT code, with the Γ point alone, a cutoff of 400 eV and the PAW files Cr_pv, Ge_GW and Si_GW. The starting structure and the spin came from an earlier search over sites, shapes and spins, in r²SCAN and HSE06 in our DFT code. HSE06 relaxed it at that spin, aiming at forces under 0.05 eV/Å. Each method was then made self-consistent at that one structure and spin, from HSE06's orbitals. To show the one k-point's error, which is probably smaller in the hybrids, PBEsol was also run on a 2×2×2 Monkhorst–Pack mesh. The contact term includes VASP's perturbative term for the core's polarisation at Cr, which VASP finds with a GGA's potential in every method. It leaves out the frozen core's polarisation at Ge and Si. No quadrupole coupling is given for Ge, as the field gradient there depends too much on the PAW file or on spin–orbit coupling. No zero-field splitting is given, since this method can't give one for spins on heavier atoms or on separate anions. The calculation is scalar-relativistic, with no spin–orbit coupling, and so has no g shift and no orbital term. It has no vibrations either. Nuclear spins, moments and abundances are from EasySpin's table, after Stone (IAEA INDC(NDS)-0658 and 0650).", "lab_check": "For transition-metal guests' own nuclei, the method missed its check against 28 measured couplings: HSE06's median error in a coupling's size was 39%, with 8 within 30%. DD-PBE0's was 39%, r²SCAN's 51% and PBEsol's 48%. Even the 16 d³ and d⁵ ions of V to Fe, which have little orbital moment, were all too small in size in HSE06, by 30 to 57%. The 5 d⁷ and d⁸ ions of Co, Ni and Cu, whose orbital term is left out, were all too large, by 15 to 216%. For nuclei other than transition-metal guests' own, the method passed its check against 73 measured couplings of 45 centres: HSE06's median error in a coupling's size was 7%, with 65 within 30%. DD-PBE0's was 7%, r²SCAN's 10% and PBEsol's 19%. HSE06's median error in 16 measured quadrupole couplings' sizes was 8%, and 58 of 71 centres had the point group of their source's model. Signs weren't checked, and many of the measured values were read from abstracts or from others' tables. Another 8 measured centres have no finished calculation.", "known_error": "In tests in HSE06 on a few centres, the largest coupling of the atom with the most spin changed by up to 7% in a cell twice as large (5 centres, in SiC, AlN, Si₃N₄ and HfO₂), by up to 3% with a higher cutoff and finer grids (9 centres), and by under 1% when relaxed further (10). In the first two of those tests, weaker couplings changed by up to 11% and 6%. All of those were at the Γ point. For five more centres in smaller cells of InGaZnO₄, In₂O₃ and ZnO, three of them at a mean-value point, the higher cutoff and finer grids changed none by over 4%. In narrower gaps the spin reaches further, and the errors are larger: for Se⁺ in Si, in PBEsol, 512 sites on a mesh changed the nearest Si's coupling by about 20%, and a weaker one by over a factor of two. Each PAW file was tested on a few small radicals or free ions, against all-electron X2C in PySCF in the same functional, with the coupling's operator by our own code. Each isotope below has VASP's error in a for the worst test with s-like spin, and for the worst with pure p or d spin, whose a comes from polarisation alone, where there was such a test. Those errors are percentages of the all-electron HSE06 value, and a positive one lies on the side away from zero. With p or d spin, much of r²SCAN's and PBEsol's difference from HSE06 in a is this error in the core's treatment, so b and the atoms' spins compare the functionals more fairly. The field gradients weren't tested in that way. Quadrupole couplings of B, Zn, Ga, Ge and In may be somewhat off. Searching 47 defects again, with three times the random moves, found a state that was over 0.1 eV lower at 5 of their 154 stable charges (3%), all in oxides.", "definitions": "Couplings are for H = S·A·I, with the state's whole spin S, and include the sign of the isotope's magnetic moment. The isotropic part a is the contact term. The axial part b is half of the dipolar principal value of largest size, so an axial tensor has a + 2b along its axis and a − b across it. At g = 2, 28.0 MHz splits a line by 1 mT. Vzz is the electric field gradient's principal value of largest size, and η is |Vxx − Vyy|/|Vzz|. In the methods other than HSE06, b and Vzz are from the principal values whose axes lie nearest to HSE06's. An atom's spin is the net spin, in electrons, of all the space that is nearer to it than to any other atom, so a vacancy's is shared among its neighbours. The parts by angular momentum are those within its PAW sphere, which misses much of a diffuse orbital and can take in some of a neighbour's. Places are in Å from the defect's middle. They and the axes are in the Cartesian frame of the primitive cell below. A small v is a vacancy.", "notes": ["Spin lies in the d shell of Cr. Except in high-spin d⁵ and octahedral d³, the missing orbital term can change its couplings by up to a factor of three, or even their sign."], "structure_in_HSE06": {"in_words": "One Cr lies between the sites, with 4 Si at 2.51 Å and 6 Ge at 2.81 to 2.82 Å.", "atoms_as_element_x_y_z_spin": ["Cr 0.00 0.00 0.00 4.10", "Si 1.45 -1.45 1.45 0.07", "Si -1.45 -1.44 -1.45 0.07", "Si 1.45 1.45 -1.45 0.07", "Si -1.45 1.45 1.45 0.07", "Ge 0.00 -2.81 0.00 0.05", "Ge 2.81 0.00 0.00 0.05", "Ge 0.00 0.00 2.81 0.05", "Ge 0.00 0.00 -2.82 0.05", "Ge -2.82 0.00 0.00 0.05", "Ge 0.00 2.82 0.00 0.05"]}, "spin_on_all_atoms_by_element": {"HSE06": {"Cr": 4.1, "Ge": 0.42, "Si": 0.48}, "DD-PBE0": {"Cr": 3.84, "Ge": 0.54, "Si": 0.62}, "r²SCAN": {"Cr": 3.91, "Ge": 0.49, "Si": 0.59}, "PBEsol": {"Cr": 3.54, "Ge": 0.68, "Si": 0.77}, "PBEsol on the mesh": {"Cr": 3.65, "Ge": 0.62, "Si": 0.73}}, "isotopes": {"⁵³Cr": {"I": "3/2", "γ/2π_MHz/T": -2.411, "Q_barn": -0.15, "natural_abundance_percent": 9.501, "tests_on_radicals": {"with pure d spin": {"all_electron_a_in_HSE06_MHz": 62.9, "VASP's_error_percent": {"HSE06": 1, "r²SCAN": 27, "PBEsol": 7}}}}, "²⁹Si": {"I": "1/2", "γ/2π_MHz/T": -8.465, "natural_abundance_percent": 4.6832, "tests_on_radicals": {"with s-like spin": {"all_electron_a_in_HSE06_MHz": -416, "VASP's_error_percent": {"HSE06": 1, "r²SCAN": -5, "PBEsol": 2}}, "with pure p spin": {"all_electron_a_in_HSE06_MHz": -145, "VASP's_error_percent": {"HSE06": 3, "r²SCAN": -15, "PBEsol": 8}}, "VASP's_error_in_b_in_HSE06_percent": -1}}, "⁷³Ge": {"I": "9/2", "γ/2π_MHz/T": -1.49, "Q_barn": -0.19, "natural_abundance_percent": 7.73, "tests_on_radicals": {"with s-like spin": {"all_electron_a_in_HSE06_MHz": -209, "VASP's_error_percent": {"HSE06": 1, "r²SCAN": -2, "PBEsol": 1}}, "with pure p spin": {"all_electron_a_in_HSE06_MHz": -60.2, "VASP's_error_percent": {"HSE06": -3, "r²SCAN": -14, "PBEsol": 0}}, "VASP's_error_in_b_in_HSE06_percent": 1}}}, "about_the_shells": "No symmetry was imposed on the runs. The approximate point group has those of the crystal's operations that keep the nearby atoms within 0.07 Å (0.2 Å in a flexible network, if its bonds match), and the main spins and their couplings within 15%, in HSE06 or on a mesh if one was run. Spins and tensors are averaged over it, since the supercell and its k-point often have less symmetry than the defect. Where they split like nuclei by more than that, the group found is too low. A shell is the nuclei of one element that lie about as far from the defect's middle and whose principal values match within about 5% of the largest, by symmetry or by chance. Its values are their mean, and its place, neighbours and axis are those of one of them. Only the defect's own atoms, those with the most spin and the most strongly coupled are given, and none that lies nearly as close to the defect's image in the next cell. The values are for one frozen structure, whose spin can be gathered on fewer atoms than ESR finds. A real centre that hops or tunnels between like distortions shows their average, and one on another of the host's sites may differ.", "approximate_point_group": "Td", "shells": [{"nucleus": "⁵³Cr", "count": 1, "role": "the defect's own and the one with the most spin in HSE06", "place_Å": "0.00 0.00 0.00", "neighbours": "4 Si at 2.51 Å and 6 Ge at 2.81 to 2.82 Å", "spin_on_each_atom": {"HSE06": 4.096, "DD-PBE0": 3.843, "r²SCAN": 3.914, "PBEsol": 3.544, "PBEsol on the mesh": 3.65}, "spin_in_its_sphere_in_HSE06": {"s": 0.033, "p": 0.036, "d": 3.826}, "isotropic_a_MHz": {"HSE06": 18.7, "DD-PBE0": 15.9, "r²SCAN": 8.47, "PBEsol": 14.8, "PBEsol on the mesh": 14.7}, "core's_part_of_a_in_HSE06_MHz": 43.7, "axial_b_MHz": {"HSE06": 0.0, "DD-PBE0": 0.0, "r²SCAN": 0.0, "PBEsol": 0.0, "PBEsol on the mesh": 0.0}, "principal_values_in_HSE06_MHz": [18.7, 18.7, 18.7], "quadrupole_coupling_eQVzz/h_MHz": {"HSE06": 0.0, "DD-PBE0": 0.0, "r²SCAN": 0.0, "PBEsol": 0.0, "PBEsol on the mesh": 0.0}}, {"nucleus": "²⁹Si", "count": 4, "place_Å": "-1.45 1.45 1.45", "from_the_nearest_atom_with_the_most_spin_Å": 2.51, "neighbours": "4 Ge at 2.39 to 2.47 Å and 1 Cr at 2.51 Å", "spin_on_each_atom": {"HSE06": 0.074, "DD-PBE0": 0.092, "r²SCAN": 0.089, "PBEsol": 0.109, "PBEsol on the mesh": 0.101}, "spin_in_its_sphere_in_HSE06": {"s": -0.005, "p": 0.01, "d": 0.009}, "isotropic_a_MHz": {"HSE06": 8.86, "DD-PBE0": 7.26, "r²SCAN": 6.94, "PBEsol": 5.05, "PBEsol on the mesh": 5.55}, "axial_b_MHz": {"HSE06": 0.42, "DD-PBE0": 0.65, "r²SCAN": 0.59, "PBEsol": 0.82, "PBEsol on the mesh": 0.65}, "principal_values_in_HSE06_MHz": [9.7, 8.45, 8.45], "axis_of_b_in_HSE06": "0.58 -0.58 -0.58"}, {"nucleus": "²⁹Si", "count": 12, "place_Å": "-4.17 -1.40 1.40", "from_the_nearest_atom_with_the_most_spin_Å": 4.62, "neighbours": "4 Ge at 2.40 Å", "spin_on_each_atom": {"HSE06": 0.007, "DD-PBE0": 0.009, "r²SCAN": 0.008, "PBEsol": 0.01, "PBEsol on the mesh": 0.011}, "spin_in_its_sphere_in_HSE06": {"s": 0.001, "p": 0.001, "d": 0.001}, "isotropic_a_MHz": {"HSE06": -2.46, "DD-PBE0": -3.05, "r²SCAN": -3.27, "PBEsol": -3.61, "PBEsol on the mesh": -3.7}, "axial_b_MHz": {"HSE06": -0.2, "DD-PBE0": -0.2, "r²SCAN": -0.19, "PBEsol": -0.17, "PBEsol on the mesh": -0.18}, "principal_values_in_HSE06_MHz": [-2.85, -2.33, -2.18], "axis_of_b_in_HSE06": "0.79 0.43 -0.43"}, {"nucleus": "⁷³Ge", "count": 4, "place_Å": "-2.83 2.83 2.82", "from_the_nearest_atom_with_the_most_spin_Å": 4.9, "neighbours": "4 Si at 2.39 to 2.40 Å", "spin_on_each_atom": {"HSE06": 0.007, "DD-PBE0": 0.012, "r²SCAN": 0.008, "PBEsol": 0.017, "PBEsol on the mesh": 0.017}, "spin_in_its_sphere_in_HSE06": {"s": 0.003, "d": 0.002}, "isotropic_a_MHz": {"HSE06": -1.98, "DD-PBE0": -2.09, "r²SCAN": -2.25, "PBEsol": -1.98, "PBEsol on the mesh": -2.28}, "axial_b_MHz": {"HSE06": -0.07, "DD-PBE0": -0.13, "r²SCAN": -0.1, "PBEsol": -0.18, "PBEsol on the mesh": -0.15}, "principal_values_in_HSE06_MHz": [-2.13, -1.91, -1.91], "axis_of_b_in_HSE06": "0.58 -0.58 -0.58"}, {"nucleus": "⁷³Ge", "count": 6, "place_Å": "0.00 2.82 0.00", "from_the_nearest_atom_with_the_most_spin_Å": 2.82, "neighbours": "4 Si at 2.40 to 2.46 Å and 1 Cr at 2.82 Å", "spin_on_each_atom": {"HSE06": 0.047, "DD-PBE0": 0.055, "r²SCAN": 0.051, "PBEsol": 0.062, "PBEsol on the mesh": 0.058}, "spin_in_its_sphere_in_HSE06": {"s": 0.001, "p": 0.01, "d": 0.004}, "isotropic_a_MHz": {"HSE06": -0.7, "DD-PBE0": -0.45, "r²SCAN": -0.69, "PBEsol": -0.16, "PBEsol on the mesh": -0.68}, "axial_b_MHz": {"HSE06": -0.65, "DD-PBE0": -0.69, "r²SCAN": -0.73, "PBEsol": -0.72, "PBEsol on the mesh": -0.66}, "principal_values_in_HSE06_MHz": [-2.0, -0.31, 0.2], "axis_of_b_in_HSE06": "0.71 0.00 -0.71"}, {"nucleus": "²⁹Si", "count": 12, "place_Å": "-4.18 1.38 4.18", "from_the_nearest_atom_with_the_most_spin_Å": 6.07, "neighbours": "4 Ge at 2.40 Å", "spin_on_each_atom": {"HSE06": 0.004, "DD-PBE0": 0.006, "r²SCAN": 0.006, "PBEsol": 0.009, "PBEsol on the mesh": 0.007}, "spin_in_its_sphere_in_HSE06": {"s": 0.001, "p": 0.001}, "isotropic_a_MHz": {"HSE06": -0.96, "DD-PBE0": -1.25, "r²SCAN": -1.4, "PBEsol": -1.61, "PBEsol on the mesh": -1.77}, "axial_b_MHz": {"HSE06": -0.12, "DD-PBE0": -0.16, "r²SCAN": -0.15, "PBEsol": -0.19, "PBEsol on the mesh": -0.13}, "principal_values_in_HSE06_MHz": [-1.21, -0.86, -0.82], "axis_of_b_in_HSE06": "0.68 0.25 -0.68"}], "agreement_between_methods": {"about": "Each is against HSE06. The overlap is 1 − Σ|s − s′|/Σ(|s| + |s′|) over all atoms, and is 1 where their spins are the same. The counts and the mean are over the shells above that have a principal value of 5 MHz or more in HSE06, and the mean is of the changes' sizes, in the principal value whose axis lies nearest to that of HSE06's largest.", "DD-PBE0": {"overlap_of_the_atoms'_spins": 0.95, "shells_with_the_same_sign_of_a": "2 of 2", "same_strongest_shell": true, "mean_change_in_the_largest_principal_value_percent": 13}, "r²SCAN": {"overlap_of_the_atoms'_spins": 0.96, "shells_with_the_same_sign_of_a": "2 of 2", "same_strongest_shell": true, "mean_change_in_the_largest_principal_value_percent": 36}, "PBEsol": {"overlap_of_the_atoms'_spins": 0.89, "shells_with_the_same_sign_of_a": "2 of 2", "same_strongest_shell": true, "mean_change_in_the_largest_principal_value_percent": 26}}, "host_crystal": {"space_group": "F-43m", "primitive_cell_Å": ["2.7734 -2.7734 0.0000", "-2.7734 0.0000 -2.7734", "2.7734 2.7734 0.0000"], "supercell_matrix": [[3, 6, 3], [3, 0, 3], [3, 0, -3]], "nearest_image_Å": 16.6}, "run_times": ["a rough start in PBEsol or PBEsol+U, an HSE06 relaxation, and the couplings in HSE06 and then in the three other methods, and in PBEsol on a mesh, in VASP (217 atoms): 32,933 s on 32 vCPUs (AMD EPYC)."]}